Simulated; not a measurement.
{"formula": "Cs2LiIr(CN)6", "space_group": "Fm-3m", "property": "electronic permittivity and Born charges", "method": {"name": "HSE06 perturbation theory, with the ions held, on the structure from r²SCAN", "program": "dft", "known_error": "In our tests of HSE06 on 19 crystals without moments, the electronic permittivity was typically 2% from the measured one, and at worst 35% too low."}, "notes": ["The indices and the reflectance, at normal incidence, hold well below the gap and above the vibrations, and the polarisability is by Clausius and Mossotti's relation.", "Tensors have x along a and y in the plane of a and b, and a Born tensor is that of the atom at its site's listed position, with a row for each direction of the field.", "The values leave out spin–orbit coupling.", "The remaining notes are on the crystal's structure and ground state.", "The gap in r²SCAN is typically 20 to 30% too narrow, by our tests.", "With spin–orbit coupling a gap in r²SCAN is usually too narrow, so it needn't be nearer the real one than the gap without."], "caution": "Some of these results are doubtful; see the notes after them.", "values": {"electronic_permittivity": 2.54, "refractive_index": 1.59, "principal_refractive_indices": [1.595, 1.595, 1.595], "birefringence": 0.0, "reflectance_below_the_gap": 0.053, "electronic_polarisability_Å3_per_formula_unit": 25.0, "electronic_permittivity_tensor": [[2.54, 0, 0], [0, 2.54, 0], [0, 0, 2.54]], "born_charges_e": [{"site": "Cs", "mean": 1.27}, {"site": "Li", "mean": 1.47}, {"site": "Ir", "mean": -1.04}, {"site": "C", "mean": 0.43, "tensor": [[0.92, 0, 0], [0, 0.19, 0], [0, 0, 0.19]]}, {"site": "N", "mean": -0.93, "tensor": [[-1.38, 0, 0], [0, -0.71, 0], [0, 0, -0.71]]}]}, "structure": {"cell": {"a": 10.719}, "sites": [["Cs", "8c", 0.25, 0.25, 0.25], ["Li", "4a", 0, 0, 0], ["Ir", "4b", 0.5, 0.5, 0.5], ["C", "24e", 0.3127, 0, 0], ["N", "24e", 0.2043, 0, 0]], "relaxed_in": "r²SCAN", "starting_structure": "a measured one from the Crystallography Open Database"}, "ground_state": {"method": "r²SCAN", "program": "dft", "energy_above_hull_meV_per_atom": 14, "magnetic_order": "none"}, "notes_on_the_results": {"notes": ["The structure's stability wasn't tested in HSE06. In r²SCAN a vibration at Γ is imaginary, at 49i cm⁻¹."]}, "run_times": {"this_property": ["HSE06 single point (16 atoms, 2×2×2 k-mesh): 9 s on 16 vCPUs (Intel Xeon).", "HSE06 DFPT permittivity and Born charges with their ground state (16 atoms, 2×2×2 k-mesh, further k-points of its own for the field's response): 14 s on 16 vCPUs (AMD EPYC).", "Together these used 6.1 vCPU-minutes."]}}